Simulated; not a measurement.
{"formula": "Ba3Zn", "space_group": "Pnma", "property": "electric field gradients and quadrupole couplings", "method": {"name": "r²SCAN", "program": "dft", "known_error": "These runs use the DFT code's usual PAW data, as the ground state did."}, "notes": ["The gradients are for atoms at rest. Vzz is the tensor's principal value of largest size. A coupling is the size of eQVzz/h, for the isotope's tabulated quadrupole moment Q (Stone, IAEA, INDC(NDS)-0833, 2021). A site's number counts its element's sites in the structure's order.", "The gradients are those of the magnetic state, whose order, uneven filling of the orbitals or slight distortion can give a site a gradient or an asymmetry that the structure's symmetry forbids. Where it makes a site's atoms differ, the largest is given. An NQR line leaves out the hyperfine field of that order, which would split it.", "The remaining notes are on the crystal's structure and ground state.", "r²SCAN can give a metal moments that are too large, or that the real one lacks, and can choose the wrong order."], "caution": "Some of these results are doubtful; see the notes after them.", "structure": {"cell": {"a": 8.582, "b": 11.952, "c": 7.9}, "sites": [["Ba", "4c", 0.029, 0.25, 0.1504], ["Ba", "8d", 0.1692, 0.0703, 0.6775], ["Zn", "4c", 0.3802, 0.25, 0.9437]], "relaxed_in": "r²SCAN", "starting_structure": "a calculated one from the Alexandria database"}, "values": {"sites": {"Ba1": {"Vzz_1e21_V_per_m2": -5.17, "asymmetry": 0.34, "isotope": "137Ba", "quadrupole_coupling_size_MHz": 29.5, "highest_NQR_line_MHz": 15.0}, "Ba2": {"Vzz_1e21_V_per_m2": 4.14, "asymmetry": 0.38, "isotope": "137Ba", "quadrupole_coupling_size_MHz": 23.6, "highest_NQR_line_MHz": 12.1}, "Zn": {"Vzz_1e21_V_per_m2": 1.76, "asymmetry": 0.84, "Vzz_axis": "towards a neighbouring Ba", "isotope": "67Zn", "quadrupole_coupling_size_MHz": 5.2, "highest_NQR_line_MHz": 1.41}}}, "ground_state": {"method": "r²SCAN", "program": "dft", "energy_above_hull_meV_per_atom": null, "magnetic_order": "ferromagnetic", "kind_of_order_is_decided_in_this_method": false}, "notes_on_the_results": {"notes": ["At Ba1 and Ba2, a coarser mesh of k-points may change the gradient by up to a quarter, or by 0.04 × 10²¹ V/m² where it is small.", "Where the asymmetry is near 1, Vzz's sign and axis say little.", "The remaining notes are on the crystal's structure and ground state.", "We don't give the energy above the hull, which is in doubt."]}, "run_times": {"this_property": ["r²SCAN single point with electric field gradients (16 atoms, 240 k-points, spin-polarised): 4.2 min on 16 vCPUs (Intel Xeon).", "r²SCAN single point with electric field gradients on a coarser k-mesh as a check (16 atoms, 120 k-points, spin-polarised): 1.7 min on 16 vCPUs (Intel Xeon).", "Together these used 94 vCPU-minutes."]}}